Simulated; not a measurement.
{"formula": "LaAuOTe", "space_group": "Cmme", "property": "elastic stiffness", "method": {"name": "r²SCAN, from the stresses under strains of about 1% with the atoms relaxed, at 0 K", "program": "dft", "known_error": "In our tests of r²SCAN on semiconductors and insulators without moments, the bulk modulus was typically 6% from the measured one (167 crystals), and the shear modulus 4%, mostly too high (57)."}, "notes": ["The constants are the independent ones, in Voigt's notation, with x along a and y in the plane of a and b.", "The first three moduli are a polycrystal's, as Hill's means of Reuss's and Voigt's bounds, and they give the sound speeds and the Debye temperature. The hydrostatic bulk modulus is a single crystal's, in the limit of zero pressure. The minimum conductivity is Cahill's estimate of what vibrations alone would carry in the same solid fully disordered, at high temperature, and isn't the crystal's.", "An elastically stable crystal can still have unstable vibrations.", "The values leave out spin–orbit coupling.", "The remaining notes are on the crystal's structure and ground state.", "With spin–orbit coupling a gap in r²SCAN is usually too narrow, so it needn't be nearer the real one than the gap without."], "caution": "The crystal's structure or ground state is in some doubt; see the notes after the results.", "structure": {"cell": {"a": 5.969, "b": 6.017, "c": 10.331}, "sites": [["La", "4g", 0, 0.25, 0.3872], ["Au", "4e", 0.25, 0.25, 0], ["O", "4b", 0.25, 0, 0.5], ["Te", "4g", 0, 0.25, 0.7881]], "relaxed_in": "r²SCAN", "starting_structure": "a calculated one from the Open Quantum Materials Database"}, "values": {"bulk_modulus_GPa": 71.4, "shear_modulus_GPa": 31.1, "young_modulus_GPa": 81.5, "poisson_ratio": 0.31, "elastically_stable": true, "elastic_constants_GPa": {"C11": 123, "C12": 41.9, "C13": 61.0, "C22": 131, "C23": 43.5, "C33": 97.8, "C44": 17.2, "C55": 46.0, "C66": 35.0}, "density_g_per_cm3": 8.58, "hydrostatic_bulk_modulus_GPa": 71.1, "bulk_modulus_bounds_GPa": [71.1, 71.7], "shear_modulus_bounds_GPa": [28.9, 33.4], "universal_anisotropy_index": 0.79, "bulk_over_shear_modulus": 2.29, "young_moduli_along_x_y_z_GPa": [83.2, 110, 63.2], "linear_compressibilities_along_x_y_z_per_TPa": [3.64, 4.47, 5.96], "longitudinal_sound_speed_km_per_s": 3.63, "transverse_sound_speed_km_per_s": 1.9, "mean_sound_speed_km_per_s": 2.13, "debye_temperature_K": 222, "minimum_lattice_thermal_conductivity_W_per_m_K": 0.51}, "ground_state": {"method": "r²SCAN", "program": "dft", "energy_above_hull_meV_per_atom": 51, "magnetic_order": "none"}, "notes_on_the_results": {"notes": ["The remaining notes are on the crystal's structure and ground state.", "Without spin–orbit coupling, a narrow gap in r²SCAN of a compound of Sb, Te, Hg or Tl can be too wide as well as too narrow."]}, "run_times": {"this_property": ["r²SCAN relaxation in a fixed cell for the elastic constants, 7 runs (8 atoms, 300 k-points): from 8 s (1 step) to 24 s (4 steps) on 16 vCPUs, summing to 2.2 min.", "r²SCAN single point for the elastic constants (8 atoms, 300 k-points): 17 s on 4 vCPUs (AMD EPYC).", "Together these used 36 vCPU-minutes."]}}